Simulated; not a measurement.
{"formula": "Y2AuGe", "space_group": "P2_1/m", "property": "relaxed structure and formation energy", "method": {"name": "r²SCAN", "program": "our DFT code", "known_error": "On alloys and other crystals with few anions or none in our tests, it missed measured formation enthalpies by 0.05 eV per atom and volumes by 1.5% on average. Its competing phases and elements may have used any of our builds. Put on one zero, their energies agreed within 0.13 meV per atom in nine of ten, but about one magnetic run in fifty ended in another state."}, "notes": ["A learned potential took the relaxation's first steps, and DFT finished it. No distortion of lower symmetry was looked for, except any that an order of spins or orbitals brings, so the crystal may be unstable against one.", "The values with spin–orbit coupling rest on a further run, with no atom moved. All the others leave it out. In our tests on six compounds, our DFT code and VASP differed by 0.01 eV per atom on average in the coupling's effect on the formation energy.", "The hull is built from a list of measured and predicted phases of these elements, in the same method. Most of those were relaxed by a learned potential and then loosely by DFT, which in a few left the potential's cell as it was.", "In our tests the cohesive energies of 22 transition metals missed by 0.4 eV per atom on average, and a compound carries its elements' errors in proportion.", "The states at the Fermi level are averaged over about 0.1 eV.", "A label such as Y1 counts that element's sites, in the structure's order.", "The formation energy is relative to hcp Y (ferromagnetic in r²SCAN, unlike the real metal; the moments lower that metal by about 40 meV per Y atom), fcc Au and diamond Ge."], "structure": {"cell": {"a": 5.841, "b": 4.294, "c": 8.077, "beta": 110.23}, "sites": [["Y", "2e", 0.2209, 0.25, 0.4279], ["Y", "2e", 0.2221, 0.25, 0.932], ["Au", "2e", 0.6717, 0.25, 0.7931], ["Ge", "2e", 0.669, 0.25, 0.2924]], "relaxed_in": "r²SCAN", "before_relaxation": {"source": "a calculated one from the Alexandria database", "space_group": "P2_1/m", "cell": {"a": 5.895, "b": 4.341, "c": 8.036, "beta": 110.4}, "sites": [["Y", "2e", 0.2181, 0.25, 0.4281], ["Y", "2e", 0.2205, 0.25, 0.9313], ["Au", "2e", 0.6708, 0.25, 0.7924], ["Ge", "2e", 0.6705, 0.25, 0.2917]]}}, "values": {"formation_energy_eV_per_atom": -0.962, "energy_above_hull_meV_per_atom": 29, "cohesive_energy_eV_per_atom": 4.85, "band_gap_eV": 0.0, "states_at_fermi_level_per_eV_per_atom": 0.7, "unenhanced_sommerfeld_coefficient_mJ_per_K2_per_mol_of_atoms": 1.66, "density_g_per_cm3": 7.82, "volume_Å3_per_atom": 23.76, "magnetic_order": "none", "formation_energy_with_spin_orbit_eV_per_atom": -0.982, "band_gap_with_spin_orbit_eV": 0.0, "states_at_fermi_level_with_spin_orbit_per_eV_per_atom": 0.67, "dimensions_of_bonding": 3, "is_polar": false, "nearest_neighbours_Å": {"Au–Ge": 2.85, "Y–Au": 2.99}, "neighbours": {"Y1": "3 Au (2 at 2.99 and 1 at 3.20 Å) and 4 Ge (3 at 3.02 and 1 at 3.17 Å)", "Y2": "4 Au (2 at 3.00, 1 at 3.02 and 1 at 3.19 Å) and 3 Ge (2 at 3.02 and 1 at 3.17 Å)", "Au": "2 Ge at 2.85 Å and 7 Y at 2.99 to 3.20 Å", "Ge": "2 Au at 2.85 Å and 7 Y (5 at 3.02 and 2 at 3.17 Å)"}, "shortest_distances_of_other_pairs_Å": {"Y–Y": 3.73}, "lowest_mixture_of_other_formulas": [{"formula": "Y4Ge3", "space_group": "I-43d", "share_of_atoms": 0.583, "formation_energy_eV_per_atom": -1.013, "structure_is_by_analogy": true}, {"formula": "Y7Au10", "space_group": "Cmce", "share_of_atoms": 0.354, "formation_energy_eV_per_atom": -0.939, "structure_is_by_analogy": true}, {"formula": "YAu2", "space_group": "I4/mmm", "share_of_atoms": 0.062, "formation_energy_eV_per_atom": -0.919, "structure_is_from": "the Materials Project"}], "energy_above_that_mixture_meV_per_atom": 19}, "notes_on_the_results": {"notes": ["The crystal lies 29 meV per atom above another structure of this formula, one from OQMD in space group Amm2. That structure has a formation energy of −0.990 eV per atom and 23.8 Å³ per atom, and is listed with 4 atoms in its primitive cell. On its own mesh of k-points, that structure's gap is zero in r²SCAN.", "No lower state came from starting with parallel or opposed spins. The first, coarse run had moments, which died in the relaxation."]}, "run_times": {"relaxation_and_ground_state": ["The learned potential PET-MAD, first guess at the structure, which DFT may not use (8 atoms): 13 s on 4 vCPUs (Intel Xeon).", "Our DFT code, r²SCAN single point, 9 runs (8 atoms): from 12 s (180 k-points, light settings) to 66 s (180 k-points, spin-polarised, light settings) on 4 vCPUs, summing to 4.0 min.", "Our DFT code, r²SCAN single point, 3 runs: from 9 s (8 atoms, 490 k-points) to 20 s (16 atoms, 100 k-points, spin-polarised, light settings) on 16 vCPUs (AMD EPYC), summing to 47 s.", "Our DFT code, r²SCAN relaxation, 2 runs (8 atoms, 200 k-points, spin-polarised, 5 steps): 24 to 29 s each on 16 vCPUs (AMD EPYC).", "Our DFT code, r²SCAN single point with band energies (8 atoms, 240 k-points, bands at 324 k-points): 10 s on 16 vCPUs (AMD EPYC).", "Our DFT code, r²SCAN single point with density of states (8 atoms, 96 k-points, 768-point k-mesh for the density of states): 11 s on 16 vCPUs (AMD EPYC).", "Our DFT code, r²SCAN+SOC single point with density of states (8 atoms, 96 k-points, 768-point k-mesh for the density of states): 31 s on 16 vCPUs (AMD EPYC).", "Together these used 58 vCPU-minutes."]}}